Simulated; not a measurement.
{"formula": "ZnCrP2O7", "space_group": "P2_1/c", "property": "altermagnetism and spin splitting", "method": {"name": "r²SCAN+U (U = 1 eV on Cr)", "program": "dft", "known_error": "Its classing of a given order agreed with a second analysis for all 137 antiferromagnets in our tests, so it is as sure as the calculated order and structure."}, "notes": ["These values belong to the calculated collinear order, which may well not be the real one, and another order would have others.", "The remaining notes are on the crystal's structure and ground state.", "In our tests on oxides, the gap in r²SCAN with a U missed measured ones by 0.5 eV on average, and was about as often too wide as too narrow.", "r²SCAN+U can choose the wrong magnetic order, or give one to a crystal that really has none."], "caution": "The crystal's structure or ground state is in some doubt; see the notes after the results.", "values": {"is_altermagnet": false, "largest_spin_moment_within_a_sphere_μB": 3.12, "best_other_order_less_best_altermagnet_meV_per_magnetic_atom": -1.1}, "structure": {"cell": {"a": 7.026, "b": 8.318, "c": 9.218, "beta": 109.81}, "sites": [["Zn", "4e", 0.1887, 0.0658, 0.3134], ["Cr", "4e", 0.2604, 0.062, 0.8886], ["P", "4e", 0.0403, 0.7277, 0.9735], ["P", "4e", 0.431, 0.7435, 0.2515], ["O", "4e", 0.0035, 0.0883, 0.6374], ["O", "4e", 0.0472, 0.611, 0.3939], ["O", "4e", 0.1124, 0.2424, 0.4409], ["O", "4e", 0.2557, 0.6898, 0.095], ["O", "4e", 0.3795, 0.5963, 0.8022], ["O", "4e", 0.3801, 0.2504, 0.2964], ["O", "4e", 0.4492, 0.6099, 0.3675]], "relaxed_in": "r²SCAN+U (U = 1 eV on Cr)", "starting_structure": "a calculated one from the Materials Project"}, "ground_state": {"method": "r²SCAN+U", "program": "dft", "energy_above_hull_meV_per_atom": 40, "magnetic_order": "antiferromagnetic", "kind_of_order_is_decided_in_this_method": false}, "notes_on_the_results": {"notes": ["In the calculated order, spins are opposed in all of the Cr–Cr pairs at 3.45 Å and in all at 4.88 Å. The real crystal's pattern can be another.", "It isn't an altermagnet, since an inversion takes one spin's atoms to the other's, which makes the two spins' bands the same at every k-point. Of the orders that were searched, the best altermagnet lies 1.1 meV per Cr higher. That compares the best order of each sort on the structure and k-points of the search's rougher runs, and so leaves out what each gains by relaxing.", "The remaining notes are on the crystal's structure and ground state.", "Another structure of this formula, one from the Materials Project in space group P-1, lies 13 meV per atom below the crystal.", "The magnetic order is undecided, since the lowest states are too close to rank with confidence."]}}